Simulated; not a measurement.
{"formula": "C4H14CuK2N6O8", "space_group": "P2_1/c", "property": "orbital make-up of the electronic states", "method": {"name": "r²SCAN+rVV10, with Löwdin's projections of the states", "program": "our DFT code", "known_error": "In our tests on 61 crystals, our DFT code and VASP agreed within 0.05 eV on a centre and 1 point on a share nine times in ten, but another choice of orbitals often changes a share by 10 to 60% of itself, and typically moves a centre by 0.1 eV, or by 0.3 for an early metal's d and 0.7 for a metal's p."}, "notes": ["Our DFT code projects the states on free atoms' orbitals, made orthogonal by Löwdin's method, and our own script averages over energy, so counts and shares are approximate.", "A shell's centre is the mean energy of the middle 80% of its filled states, over all its element's atoms, and its marks are the means around their 10% and 90% points. Its count includes its share of the bonds, so a formally empty shell has one too.", "Energies are from the valence-band top, and states are counted down to −12 eV, or −17 for K 3p. A shell may have gaps between its marks, so its centre is a mean and needn't be a level. Weight in a distant band can pull a mark far out, and the centre too.", "The shares of the highest filled and the lowest empty state are means over any states that are degenerate with them. Those within 0.3 eV can differ, since a flatter band nearby can outweigh that state.", "The rest of the states lies in shells that aren't named, such as most elements' outer s, or in no orbital, as between the atoms. Most metals' empty p shells aren't projected on, so their neighbours' counts and shares take in part of that weight.", "The remaining notes are on the crystal's structure and ground state.", "Without a U, the gap in r²SCAN+rVV10 of a compound with moments on an open d shell can be several times too narrow.", "r²SCAN+rVV10 can choose the wrong magnetic order, or give one to a crystal that really has none."], "caution": "Some of these results are doubtful; see the notes after them.", "values": {"filled_shells": {"K 3p": {"electrons_per_atom": 6.0, "centre_eV": -12.83, "lower_mark_eV": -13.0, "upper_mark_eV": -12.5}, "Cu 3d": {"electrons_per_atom": 9.3, "centre_eV": -2.5, "lower_mark_eV": -4.8, "upper_mark_eV": -1.0}, "C 2p": {"electrons_per_atom": 1.5, "centre_eV": -6.93, "lower_mark_eV": -8.8, "upper_mark_eV": -5.0}, "O 2p": {"electrons_per_atom": 4.9, "centre_eV": -4.78, "lower_mark_eV": -8.8, "upper_mark_eV": -2.3}, "N 2p": {"electrons_per_atom": 3.8, "centre_eV": -5.16, "lower_mark_eV": -9.7, "upper_mark_eV": -1.6}, "H 1s": {"electrons_per_atom": 0.4, "centre_eV": -8.4, "lower_mark_eV": -10.6, "upper_mark_eV": -5.4}}, "shares_within_0.3_eV_of_the_valence_band_top_percent": {"N 2p": 40, "Cu 3d": 34, "O 2p": 10, "H 1s": 1, "C 2p": 1, "the rest": 14}, "shares_within_0.3_eV_of_the_conduction_band_bottom_percent": {"Cu 3d": 56, "N 2p": 25, "O 2p": 4, "C 2p": 1, "H 1s": 1, "the rest": 13}, "shares_of_the_highest_filled_state_percent": {"N 2p": 40, "Cu 3d": 34, "O 2p": 10, "H 1s": 1, "C 2p": 1, "the rest": 14}, "shares_of_the_lowest_empty_state_percent": {"Cu 3d": 55, "N 2p": 24, "O 2p": 4, "C 2p": 1, "H 1s": 1, "the rest": 14}, "other_spins_edge_below_the_valence_band_top_eV": 0.82, "other_spins_edge_above_the_conduction_band_bottom_eV": 1.64, "top_and_bottom_have_opposite_spins": true}, "structure": {"cell": {"a": 3.735, "b": 13.053, "c": 13.976, "beta": 102.59}, "sites": [["K", "4e", 0.2706, 0.0887, 0.3611], ["Cu", "2a", 0, 0, 0], ["C", "4e", 0.1276, 0.725, 0.4972], ["C", "4e", 0.2645, 0.6283, 0.3531], ["O", "4e", 0.116, 0.6837, 0.0277], ["O", "4e", 0.2325, 0.0629, 0.6197], ["O", "4e", 0.3638, 0.6447, 0.2732], ["O", "4e", 0.372, 0.1825, 0.7852], ["N", "4e", 0.0411, 0.6429, 0.5427], ["N", "4e", 0.1788, 0.5383, 0.3838], ["N", "4e", 0.2436, 0.7144, 0.4103], ["H", "4e", 0.0935, 0.1065, 0.567], ["H", "4e", 0.0826, 0.1656, 0.9026], ["H", "4e", 0.211, 0.0163, 0.8347], ["H", "4e", 0.2752, 0.1048, 0.6794], ["H", "4e", 0.3196, 0.7192, 0.8833], ["H", "4e", 0.4338, 0.6584, 0.6609], ["H", "4e", 0.5219, 0.7445, 0.7397]], "relaxed_in": "r²SCAN+rVV10", "starting_structure": "a measured one from the Crystallography Open Database"}, "ground_state": {"method": "r²SCAN+rVV10", "program": "our DFT code", "energy_above_hull_meV_per_atom": 50, "magnetic_order": "ferromagnetic", "kind_of_order_is_decided_in_this_method": false}, "notes_on_the_results": {"notes": ["What a shell has below the lowest energy that is counted, as in the 2s bands of N, O and F, is left out, so its count can be short. That limit may run through a band here, so the marks and centres of H 1s may depend on it.", "The highest energy at which K 3p holds most of the states is −12.61 eV, and the next band begins 0.20 eV above that.", "The remaining notes are on the crystal's structure and ground state.", "Its volume ends 6% smaller than in the measured structure from which it began.", "The magnetic order is undecided, since the lowest states are too close to rank with confidence."]}, "run_times": {"this_property": ["Our DFT code, r²SCAN+rVV10 single point with density of states (70 atoms, 63 k-points, 300-point k-mesh for the density of states, spin-polarised): 5.0 min on 16 vCPUs (AMD EPYC)."]}}